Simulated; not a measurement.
{"subject": "A step of wet etching: the Si–Si bond of SiH(SiH₃)F–SiH₃, attacked in water by OH⁻ with N(CH₃)₄⁺, with 3 further water molecules", "context": "The cluster is a free molecule that stands for one site of silicon, with no lattice to hold it. The etchant is met in concentrated TMAH. Clusters and etchants are crossed systematically, so this needn't be a workable etch, and one step's rate isn't a film's etch rate.", "cluster_smiles": "F[SiH:1]([SiH3])[SiH3:2]", "etchant_smiles": "[OH-:3].C[N+](C)(C)C", "numbered_atoms": "1 is the centre, 2 leaves it, and 3 or an atom like it attacks. Protons on N, O, S and halogens are free to move, so the names are of the starting forms.", "total_charge": 0, "method": {"search": "A learned potential (OrbMol-v2), with a correction for the solvent that we fitted to DFT, searched at random for the complexes, intermediates and saddles, with protons passing directly or by way of the other molecules. It kept only paths on which the named etchant breaks the named bond, though a water may bind the centre too, and which leave the cluster's other bonds whole. So an attack by another of the molecules, on another bond or on a capping group may be faster. Most of that search ran on a quicker network that we taught to copy the potential, which then refined the lowest. All structures are closed shells, so no path by way of radicals, or of the solid's own electrons and holes, was searched.", "structures_and_vibrations": "B3LYP-D4 in PySCF, in a C-PCM continuum of water with SMD's radii (but at least 2 Å for metals), then converged the lowest candidates, followed each saddle downhill to both its ends by relaxations in short steps, and gave the vibrations, by differences of its forces. Its basis is def2-SVP on H to F, and def2-TZVP on heavier atoms without the main groups' f functions, with diffuse functions on N, chalcogens and halogens. Every structure, vibration and energy here is from DFT or beyond. ", "energies": "Final energies are single points by PySCF, in the def2-TZVPD basis with density fitting, in SMD's continuum of water at 25 °C, with SMD18's radii for Br and I and at least 2 Å for each metal. Elements past Kr have def2's scalar-relativistic core potentials, and there is no other relativity, no spin–orbit coupling and no counterpoise correction. The second continuum is C-PCM, with 1.2 times the van der Waals radii (1.32 Å for H, and at least 2.4 Å for metals) and no surface tensions. The values in a vacuum are on the same structures. There most ions with two or more negative charges don't bind their last electrons, which only the basis holds in. CCSD(T) is a composite estimate of its basis limit in a vacuum, with ωB97M-V's solvation energy added: Hartree–Fock in quadruple zeta, MP2's correlation extrapolated from triple and quadruple zeta (both by PySCF), and Psi4's DLPNO-CCSD(T) less its local MP2 in triple zeta, with its normal cut-offs, but for a tight one on pairs and looser ones on triples. The bases are jun-cc-pV(n+d)Z for H, B to F and Al to Cl, cc-pwCVnZ for the d block, and aug-cc-pwCVnZ less its highest diffuse shell for the heavier p block, with core potentials from Cu on. The d block's outer cores and the heavier p block's d shells are correlated, and other cores are frozen. On 14 small reactions of ours, the local approximation was 0.014 eV (0.6% of their mean size) from canonical CCSD(T) on average, and at most 0.04 eV (3%), and bound every complex a little too weakly.", "charges_and_bond_orders": "Charges, Wiberg's bond orders (both in intrinsic atomic orbitals) and frontier levels are ωB97M-V's in SMD. Atoms are numbered by their lines in that point's own structure, and angles are in degrees.", "free_energies": "A free energy adds to each method's energy the zero-point and thermal terms of a rigid rotor and harmonic oscillator, with Grimme's free-rotor entropy for soft modes, at 1 mol/L. Each state is the lowest arrangement that was found for it, with no symmetry number or entropy of conformers, so values are for one bond. Changes of conformer and of hydrogen bonds, the moves of protons away from an intermediate's centre or within the reactants' and products' complexes, and a metal's uptake of water are all taken to be fast.", "barriers_and_rates": "The barrier is the largest rise in free energy along the path, from the separate reactants, their complex, or any intermediate that is reached before that rise's top. B3LYP-D4, with estimated thermal terms, judges which minima off the path are so reached. But where such a minimum seemed deep enough to raise the barrier, and its way in lay within about 30 kJ/mol of that top, ωB97M-V at 25 °C settles it for all methods. Every method's barrier is along the path that is lowest by ωB97M-V, which needn't be its own lowest. Rates are Eyring's, with no tunnelling or recrossing. The continuum is that of pure water at 25 °C at every temperature, which is a rough stand-in for a hot or concentrated bath, and its own entropy is counted in the energy. Bringing molecules together costs a gas's entropy here, so a barrier from the separate reactants probably grows too fast with temperature, by roughly 15 kJ/mol in 100 K, and these rates give no reliable activation energy."}, "known_errors": "These calculations missed their check against measurements, in every method. On 31 measured rates of molecules in water, ωB97M-V's barriers are 13 kJ/mol (17%) off on average, which is over a hundredfold in rate. It orders 49 of 53 clearly different pairs of molecules' rates rightly, but its differences are about as far off as the measured ones are large. Against 19 etch rates of Si, Ge and their compounds, each taken as one site's barrier, it's 27 kJ/mol (30%) off, and orders only 16 of 21 clear pairs rightly, so it doesn't predict selectivities. Its 22 activation energies are 30 kJ/mol (51%) too low on average. No molecule tested an oxidation, fluoride's attack on Si, or any bond of Si or Ge but Si–O, and nothing tested HfO₂, ZrO₂, a low-k film or any III–V compound but AlN. For Si–Si and Si–H bonds, ωB97M-V's barriers are 4 kJ/mol (5%) off on average against five etch rates of silicon, in baths with no oxidant. Water's own path also runs in such a bath, so a barrier above water's doesn't mean that this etchant slows the step. In our own tests, three new searches in place of the one, with an earlier and less thorough way of following them up, moved 102 barriers by 4 kJ/mol (6%) on average, 13 of them by over 10, and by at most 26. Converging and vibrating the structures again in a triple-zeta basis on every atom moved 21 smaller cases' barriers by 1.2 kJ/mol (1.4%) on average, and by at most 4. The forces leave out the grid's response. Adding it, on a finer grid, moved 34 structures' free energies by 0.3 kJ/mol on average (0.4% of a typical barrier), and by at most 3.", "separate_reactants": {"about": "The zero of every level is the cluster alone at 1 mol/L, and the etchant together with its waters at 1 mol/L, each in the continuum. That leaves out the coming together of C₄H₁₂N⁺ and OH⁻ from a dilute bath, whose free energy is +6 kJ/mol by ωB97M-V at 1 mol/L, from three waters round each.", "cluster": {"centre": "Si2", "centre's_charge": 0.74, "centre's_neighbours": [{"atoms": "Si2–Si4", "group": "SiH₃, which leaves", "length_ang": 2.352, "bond_order": 0.97, "charge": 0.37}, {"atoms": "Si2–F1", "group": "F", "length_ang": 1.648, "bond_order": 0.59, "charge": -0.6, "hydrogen_bonds_accepted": 0, "angle_from_the_leaving_atom": 108}, {"atoms": "Si2–Si3", "group": "SiH₃", "length_ang": 2.352, "bond_order": 0.97, "charge": 0.37, "angle_from_the_leaving_atom": 114}, {"atoms": "Si2–H5", "group": "H", "length_ang": 1.486, "bond_order": 0.92, "charge": -0.14, "angle_from_the_leaving_atom": 110}], "highest_filled_eV": -9.706, "lowest_empty_eV": 0.716}, "etchant_with_its_waters": {"molecules": "C₄H₁₂N⁺ + OH⁻ + 3 H₂O", "highest_filled_eV": -9.823}}, "mechanism": "associative: the centre takes a new group, and the bond breaks afterwards", "lowest_path_found": [{"point": "the reactants' complex", "molecules": "C₄H₁₂N⁺ + Si₃H₇F + OH⁻ + 3 H₂O", "free_energy_at_25_C_kJ_per_mol": {"ωB97M-V": 30.1, "PBE0-D3(BJ)": 30.5, "r²SCAN-D4": 30.4, "LC-ωPBE-D3(BJ)": 31.7, "ωB97M-V in C-PCM": 34.2}, "energy_without_thermal_terms_by_ωB97M-V_kJ_per_mol": -21.1, "centre": "Si2", "centre's_charge": 0.71, "centre's_neighbours": [{"atoms": "Si2–Si4", "group": "SiH₃, which leaves", "length_ang": 2.352, "bond_order": 0.98, "charge": 0.37}, {"atoms": "Si2–F1", "group": "F", "length_ang": 1.656, "bond_order": 0.58, "charge": -0.57, "hydrogen_bonds_accepted": 2, "angle_from_the_leaving_atom": 108}, {"atoms": "Si2–Si3", "group": "SiH₃", "length_ang": 2.351, "bond_order": 0.98, "charge": 0.39, "angle_from_the_leaving_atom": 114}, {"atoms": "Si2–H14", "group": "H", "length_ang": 1.485, "bond_order": 0.93, "charge": -0.13, "angle_from_the_leaving_atom": 111}], "imaginary_modes_counted_as_real_per_cm": ["64i"]}, {"point": "held point 1", "what": "No lower saddle was found for this part, in which Si2–O13 forms and H38 moves from O13 to O5. In its place this is the structure relaxed with Si2–O13 held apart, from which DFT falls to the bonded side when it's let go.", "force_left_on_that_bond_eV_per_ang": 0.14, "free_energy_at_25_C_kJ_per_mol": {"ωB97M-V": 26.3, "PBE0-D3(BJ)": 28.4, "r²SCAN-D4": 27.9, "LC-ωPBE-D3(BJ)": 27.6, "ωB97M-V in C-PCM": 33.5}, "energy_without_thermal_terms_by_ωB97M-V_kJ_per_mol": -29.2, "note": "By ωB97M-V, with the thermal terms, it lies under a neighbouring minimum, and so is no barrier from that side.", "centre": "Si2", "centre's_charge": 0.73, "centre's_neighbours": [{"atoms": "Si2–Si4", "group": "SiH₃, which leaves", "length_ang": 2.356, "bond_order": 0.97, "charge": 0.37}, {"atoms": "Si2–F1", "group": "F", "length_ang": 1.653, "bond_order": 0.58, "charge": -0.6, "hydrogen_bonds_accepted": 0, "angle_from_the_leaving_atom": 106}, {"atoms": "Si2–Si3", "group": "SiH₃", "length_ang": 2.356, "bond_order": 0.97, "charge": 0.38, "angle_from_the_leaving_atom": 115}, {"atoms": "Si2–O13", "group": "OH₂", "length_ang": 3.365, "bond_order": 0.03, "charge": -0.84, "hydrogen_bonds_accepted": 0, "angle_from_the_leaving_atom": 75}, {"atoms": "Si2–H14", "group": "H", "length_ang": 1.484, "bond_order": 0.92, "charge": -0.15, "angle_from_the_leaving_atom": 111}], "other_imaginary_modes_counted_as_real_per_cm": ["27i"]}, {"point": "intermediate 1", "what": "an adduct", "molecules": "Si₃H₈OF⁻ + C₄H₁₂N⁺ + 3 H₂O", "free_energy_at_25_C_kJ_per_mol": {"ωB97M-V": -27.7, "PBE0-D3(BJ)": -17.5, "r²SCAN-D4": -20.1, "LC-ωPBE-D3(BJ)": -22.3, "ωB97M-V in C-PCM": -31.6}, "energy_without_thermal_terms_by_ωB97M-V_kJ_per_mol": -92.4, "centre": "Si2", "centre's_charge": 0.72, "centre's_neighbours": [{"atoms": "Si2–Si4", "group": "SiH₃, which leaves", "length_ang": 2.344, "bond_order": 0.96, "charge": 0.35}, {"atoms": "Si2–F1", "group": "F", "length_ang": 2.338, "bond_order": 0.14, "charge": -0.67, "hydrogen_bonds_accepted": 2, "angle_from_the_leaving_atom": 75}, {"atoms": "Si2–Si3", "group": "SiH₃", "length_ang": 2.343, "bond_order": 0.96, "charge": 0.35, "angle_from_the_leaving_atom": 113}, {"atoms": "Si2–O13", "group": "OH", "length_ang": 1.718, "bond_order": 0.65, "charge": -0.94, "hydrogen_bonds_accepted": 0, "angle_from_the_leaving_atom": 107}, {"atoms": "Si2–H14", "group": "H", "length_ang": 1.48, "bond_order": 0.92, "charge": -0.15, "angle_from_the_leaving_atom": 115}], "imaginary_modes_counted_as_real_per_cm": ["36i"]}, {"point": "saddle 1", "what": "Between the two ends of its descents, Si2–Si4 breaks and H21 moves from O5 to Si4.", "unstable_mode_per_cm": "36i", "that_mode_mostly_changes": ["Si2–Si4", "Si4–H21"], "free_energy_at_25_C_kJ_per_mol": {"ωB97M-V": 3.0, "PBE0-D3(BJ)": 13.3, "r²SCAN-D4": 13.0, "LC-ωPBE-D3(BJ)": 23.1, "ωB97M-V in C-PCM": -6.7}, "energy_without_thermal_terms_by_ωB97M-V_kJ_per_mol": -58.9, "centre": "Si2", "centre's_charge": 1.27, "centre's_neighbours": [{"atoms": "Si2–Si4", "group": "SiH₃, which leaves", "length_ang": 3.681, "bond_order": 0.07, "charge": -0.28}, {"atoms": "Si2–F1", "group": "F", "length_ang": 1.635, "bond_order": 0.61, "charge": -0.59, "hydrogen_bonds_accepted": 0, "angle_from_the_leaving_atom": 164}, {"atoms": "Si2–Si3", "group": "SiH₃", "length_ang": 2.348, "bond_order": 0.94, "charge": 0.32, "angle_from_the_leaving_atom": 73}, {"atoms": "Si2–O5", "group": "OH", "length_ang": 1.658, "bond_order": 0.71, "charge": -0.88, "hydrogen_bonds_accepted": 2, "angle_from_the_leaving_atom": 63}, {"atoms": "Si2–H14", "group": "H", "length_ang": 1.482, "bond_order": 0.87, "charge": -0.19, "angle_from_the_leaving_atom": 88}], "other_changing_bonds": [{"atoms": "Si4–H21", "length_ang": 2.326, "bond_order": 0.16}]}, {"point": "the products' complex", "molecules": "C₄H₁₂N⁺ + Si₂H₄OF⁻ + SiH₄ + 3 H₂O", "free_energy_at_25_C_kJ_per_mol": {"ωB97M-V": -120.7, "PBE0-D3(BJ)": -98.8, "r²SCAN-D4": -110.2, "LC-ωPBE-D3(BJ)": -106.5, "ωB97M-V in C-PCM": -130.4}, "energy_without_thermal_terms_by_ωB97M-V_kJ_per_mol": -176.0, "centre": "Si2", "centre's_charge": 1.27, "centre's_neighbours": [{"atoms": "Si2–Si4", "group": "SiH₄, which leaves", "length_ang": 4.136, "bond_order": 0, "charge": 0.57}, {"atoms": "Si2–F1", "group": "F", "length_ang": 1.655, "bond_order": 0.56, "charge": -0.61, "hydrogen_bonds_accepted": 0}, {"atoms": "Si2–Si3", "group": "SiH₃", "length_ang": 2.362, "bond_order": 0.91, "charge": 0.27}, {"atoms": "Si2–O5", "group": "O", "length_ang": 1.585, "bond_order": 1.01, "charge": -1.06, "hydrogen_bonds_accepted": 2}, {"atoms": "Si2–H14", "group": "H", "length_ang": 1.493, "bond_order": 0.83, "charge": -0.23}]}], "barrier": {"at_25_C_kJ_per_mol": {"ωB97M-V": 30.7, "PBE0-D3(BJ)": 30.9, "r²SCAN-D4": 33.1, "LC-ωPBE-D3(BJ)": 45.4, "ωB97M-V in C-PCM": 34.2}, "range_over_the_methods_kJ_per_mol": 14.7, "that_range_as_percent_of_ωB97M-V's_barrier": 48, "by_ωB97M-V_it_runs": "from intermediate 1 to saddle 1", "its_parts_by_ωB97M-V_kJ_per_mol": {"energy_in_a_vacuum": 15.1, "the_continuum": 18.4, "zero_point_energy": -4.9, "thermal_enthalpy": -1.6, "minus_T_times_entropy": 3.6}, "the_same_rise_by_the_structures'_B3LYP-D4_kJ_per_mol": 38.5}, "rates": [{"celsius": 25, "barrier_by_ωB97M-V_kJ_per_mol": 30.7, "log10_of_the_rate_per_second_with_1_mol_per_L_of_etchant_with_its_parts_together": {"ωB97M-V": 7.4, "PBE0-D3(BJ)": 7.4, "r²SCAN-D4": 7.0, "LC-ωPBE-D3(BJ)": 4.8, "ωB97M-V in C-PCM": 6.8}}, {"celsius": 80, "barrier_by_ωB97M-V_kJ_per_mol": 39.0, "log10_of_the_rate_per_second_with_1_mol_per_L_of_etchant_with_its_parts_together": {"ωB97M-V": 7.1, "PBE0-D3(BJ)": 7.0, "r²SCAN-D4": 7.1, "LC-ωPBE-D3(BJ)": 6.1, "ωB97M-V in C-PCM": 6.5}}], "net_reaction": {"about": "That bond's reaction with the neutral reagent, between separate molecules in the continuum with no explicit water, each at 1 mol/L but for water, which is pure. Against eight measured equilibria, ωB97M-V's net reactions are 28 kJ/mol (109%) too favourable for the four in which HF replaces a borate's OH, and 6 (47%) off on average for the rest.", "smiles": "F[SiH]([SiH3])[SiH3] + O >> O[SiH](F)[SiH3] + [SiH4]", "free_energy_at_25_C_kJ_per_mol": {"ωB97M-V": -112.5, "PBE0-D3(BJ)": -91.4, "r²SCAN-D4": -105.7, "LC-ωPBE-D3(BJ)": -98.5, "CCSD(T)": -107.0, "ωB97M-V in C-PCM": -116.8}, "energy_without_thermal_terms_by_ωB97M-V_kJ_per_mol": -98.6}, "other_saddles_or_held_points": {"about": "These are the structures' own B3LYP-D4 energies, with no thermal terms, above the reactants' complex. None is on the paths above.", "list": [{"between": ["the products' complex", "an intermediate with the bond broken and a new group on the centre"], "is_a_saddle": true, "energy_kJ_per_mol": -28.6, "changing_bonds_ang": ["Si–H 1.96", "O–H 1.14"]}, {"between": ["intermediate 1", "an intermediate with the bond broken and a new group on the centre"], "is_a_saddle": true, "energy_kJ_per_mol": -6.8, "changing_bonds_ang": ["Si–Si 3.04"]}]}, "starts_in_the_search": 8460, "series": ["Si(SiH₃)–SiH₃, with H or F on the centre, in which what changes is the number of F groups on the centre", "SiH(SiH₃)F–SiH₃ with each etchant"], "structures_ang": {"the separate cluster": ["F -0.343 1.756 -1.430", "Si 0.253 0.349 -0.811", "Si -1.535 -1.158 -0.560", "Si 1.355 0.847 1.206", "H 1.220 -0.153 -1.822", "H -0.989 -2.445 -0.057", "H -2.519 -0.628 0.420", "H -2.216 -1.387 -1.861", "H 1.949 -0.410 1.734", "H 0.391 1.387 2.200", "H 2.435 1.843 0.982"], "the reactants' complex": ["F 0.479 -0.665 1.780", "Si 1.914 -0.285 2.514", "Si 1.709 -0.861 4.784", "Si 2.316 2.004 2.153", "O -1.068 -2.691 0.147", "C -0.404 0.884 -1.060", "N 0.452 0.339 -2.164", "C 1.587 -0.448 -1.580", "C 1.001 1.472 -2.977", "C -0.376 -0.553 -3.040", "O -3.971 0.016 -2.044", "O -2.331 0.382 1.944", "O -3.263 -1.253 0.113", "H 2.932 -1.125 1.833", "H 0.652 -0.034 5.420", "H 3.009 -0.596 5.454", "H 1.362 -2.298 4.928", "H 2.485 2.290 0.705", "H 3.558 2.376 2.879", "H 1.180 2.800 2.682", "H -1.927 -2.151 0.129", "H 0.214 1.531 -0.428", "H -0.797 0.045 -0.479", "H -1.224 1.456 -1.508", "H 1.172 -1.263 -0.976", "H 2.190 0.223 -0.958", "H 2.191 -0.849 -2.402", "H 1.603 2.111 -2.320", "H 0.160 2.038 -3.396", "H 1.621 1.057 -3.780", "H -1.195 0.040 -3.462", "H 0.264 -0.947 -3.839", "H -0.773 -1.369 -2.427", "H -4.468 0.790 -1.744", "H -3.714 -0.478 -1.189", "H -2.711 -0.252 1.248", "H -1.394 0.141 1.996", "H -4.003 -1.766 0.468", "H -0.433 -2.113 0.597"], "held point 1": ["F -1.989 3.565 -2.613", "Si -1.778 2.550 -1.325", "Si -3.920 1.850 -0.638", "Si -0.566 3.769 0.286", "O -2.000 -1.802 0.274", "C 1.997 -2.230 -0.375", "N 2.280 -0.836 0.100", "C 1.432 0.132 -0.668", "C 1.958 -0.730 1.560", "C 3.728 -0.517 -0.117", "O -1.355 -1.673 -2.250", "O -0.786 -3.444 1.897", "O -1.688 0.544 1.376", "H -0.976 1.426 -1.868", "H -4.050 0.373 -0.669", "H -4.923 2.427 -1.577", "H -4.228 2.350 0.725", "H -1.496 4.546 1.147", "H 0.238 2.862 1.142", "H 0.352 4.720 -0.397", "H -2.950 -1.980 0.324", "H 0.935 -2.444 -0.211", "H 2.238 -2.288 -1.442", "H 2.620 -2.926 0.199", "H 1.652 1.146 -0.313", "H 0.380 -0.113 -0.493", "H 1.673 0.038 -1.733", "H 0.898 -0.968 1.701", "H 2.164 0.296 1.888", "H 2.586 -1.442 2.108", "H 4.332 -1.235 0.449", "H 3.915 0.504 0.236", "H 3.944 -0.596 -1.189", "H -1.609 -1.712 -1.265", "H -0.979 -0.789 -2.370", "H -1.260 -2.796 1.270", "H -0.234 -2.883 2.461", "H -1.801 -0.369 0.938", "H -0.732 0.676 1.431"], "intermediate 1": ["F -0.578 -1.719 -0.167", "Si -0.134 -3.523 1.252", "Si -1.929 -2.373 2.226", "Si 1.852 -2.278 1.228", "O -2.558 -0.210 -1.074", "C -0.286 1.851 1.128", "N 0.506 2.470 0.015", "C 1.469 3.468 0.584", "C -0.424 3.159 -0.937", "C 1.266 1.403 -0.713", "O 0.439 -1.716 -2.532", "O -1.112 0.328 -3.489", "O 0.159 -4.909 2.225", "H -0.449 -4.228 -0.011", "H -1.571 -0.963 2.537", "H -2.366 -2.991 3.515", "H -3.128 -2.354 1.343", "H 2.929 -2.919 2.044", "H 1.643 -0.922 1.802", "H 2.408 -2.108 -0.143", "H -1.850 -0.777 -0.678", "H -0.994 1.137 0.694", "H -0.820 2.647 1.658", "H 0.407 1.336 1.803", "H 2.136 2.948 1.282", "H 0.897 4.244 1.108", "H 2.044 3.907 -0.240", "H 0.171 3.606 -1.742", "H -1.118 2.415 -1.343", "H -0.972 3.935 -0.388", "H 1.828 1.872 -1.529", "H 1.948 0.919 -0.006", "H 0.552 0.674 -1.108", "H 0.092 -1.742 -1.593", "H 1.381 -1.507 -2.448", "H -0.501 -0.406 -3.225", "H -1.551 0.010 -4.292", "H -2.175 0.059 -1.934", "H 0.391 -4.741 3.150"], "saddle 1": ["F -0.252 -1.048 4.118", "Si -1.193 -0.106 3.170", "Si -2.990 -1.394 2.377", "Si -2.633 1.731 0.324", "O -0.145 0.347 1.968", "C 1.362 -0.967 -3.111", "N 0.363 -0.239 -2.263", "C -0.615 0.476 -3.146", "C -0.371 -1.223 -1.401", "C 1.075 0.758 -1.398", "O 1.931 -1.450 1.346", "O 2.024 2.219 2.056", "O 3.937 0.402 1.031", "H -1.575 1.036 4.033", "H -3.294 -2.491 3.339", "H -4.206 -0.557 2.230", "H -2.638 -2.002 1.069", "H -3.707 2.458 1.122", "H -3.556 0.941 -0.594", "H -2.302 2.861 -0.646", "H -0.722 0.789 1.259", "H 2.070 -1.481 -2.449", "H 0.827 -1.692 -3.735", "H 1.886 -0.236 -3.737", "H -0.065 1.193 -3.767", "H -1.123 -0.265 -3.774", "H -1.339 0.999 -2.510", "H 0.358 -1.743 -0.770", "H -0.893 -1.933 -2.053", "H -1.085 -0.673 -0.777", "H 0.330 1.283 -0.790", "H 1.607 1.463 -2.048", "H 1.780 0.221 -0.755", "H 2.018 -1.984 2.151", "H 1.175 -0.848 1.526", "H 1.259 1.610 2.084", "H 2.753 1.660 1.708", "H 3.293 -0.338 1.157", "H 4.656 0.222 1.655"], "the products' complex": ["F 3.186 0.489 -2.719", "Si 1.904 0.002 -1.793", "Si 0.871 -1.683 -3.087", "Si 2.410 -3.430 0.459", "O 0.928 1.210 -1.474", "C 0.262 0.043 1.982", "N -1.205 -0.099 1.704", "C -1.802 1.256 1.469", "C -1.402 -0.947 0.484", "C -1.875 -0.746 2.877", "O -1.478 1.618 -2.414", "O 1.084 3.277 0.121", "O -1.418 4.035 -0.948", "H 2.591 -0.549 -0.587", "H 1.753 -2.865 -3.296", "H 0.517 -1.144 -4.431", "H -0.386 -2.162 -2.451", "H 3.507 -3.341 -0.533", "H 2.310 -4.825 0.959", "H 2.686 -2.521 1.597", "H -1.540 3.234 -1.505", "H 0.735 0.511 1.112", "H 0.681 -0.954 2.154", "H 0.388 0.671 2.871", "H -1.302 1.713 0.608", "H -2.873 1.134 1.268", "H -1.647 1.865 2.367", "H -0.951 -1.929 0.666", "H -0.912 -0.454 -0.361", "H -2.478 -1.045 0.298", "H -1.722 -0.112 3.759", "H -1.425 -1.733 3.034", "H -2.945 -0.843 2.657", "H -0.539 1.422 -2.103", "H -1.403 1.768 -3.368", "H 1.808 3.839 -0.191", "H 1.098 2.469 -0.482", "H -0.546 3.876 -0.523", "H 1.129 -3.049 -0.180"]}, "run_times": ["search by a learned potential (OrbMol-v2) plus a model of solvation (39 atoms): 1,469 s on 32 vCPUs (AMD EPYC).", "convergence of saddles, with the descents to their ends, by B3LYP-D4 in C-PCM water, in PySCF, 8 runs (39 atoms): 230 to 4,107 s each on 16 vCPUs (AMD EPYC, Intel Xeon).", "relaxation of the lowest candidates by B3LYP-D4 in C-PCM water, in PySCF, 3 runs (39 atoms): 1,222 to 1,834 s each on 16 vCPUs (AMD EPYC, Intel Xeon).", "vibrations by B3LYP-D4 in C-PCM water, in PySCF, 5 runs (39 atoms): 1,072 to 2,114 s each on 32 vCPUs (AMD EPYC, Intel Xeon).", "def2-TZVPD single points in PySCF, in four functionals in SMD water, and in ωB97M-V also in C-PCM and a vacuum, 8 runs (39 atoms): 974 to 1,492 s each on 8 vCPUs (AMD EPYC, Intel Xeon).", "search by a learned potential (OrbMol-v2) plus a model of solvation, 2 runs (11 to 28 atoms): 21 to 2,044 s each on 16 vCPUs (AMD EPYC).", "relaxation of the lowest candidates by B3LYP-D4 in C-PCM water, in PySCF, 4 runs (3 to 11 atoms): 15 to 44 s each on 4 vCPUs (AMD EPYC).", "vibrations by B3LYP-D4 in C-PCM water, in PySCF, 4 runs (3 to 11 atoms): 7 to 182 s each on 4 vCPUs (AMD EPYC).", "relaxation of the lowest candidates by B3LYP-D4 in C-PCM water, in PySCF (28 atoms): 419 s on 8 vCPUs (AMD EPYC).", "vibrations by B3LYP-D4 in C-PCM water, in PySCF (28 atoms): 659 s on 16 vCPUs (AMD EPYC).", "search by a learned potential (OrbMol-v2) plus a model of solvation, 3 runs (3 to 9 atoms): 10 to 238 s each on 4 vCPUs (AMD EPYC).", "def2-TZVPD single points in PySCF, in four functionals in SMD water, and in ωB97M-V also in C-PCM and a vacuum, 5 runs (3 to 28 atoms): 18 to 758 s each on 4 vCPUs (AMD EPYC)."]}